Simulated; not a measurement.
{"property": "capture of carriers at a defect's level", "host": "wurtzite AlN", "formula": "AlN", "space_group": "P6_3mc", "defect": "S on a site of N next to an interstitial N", "symbol": "S_N–N_i", "level": "(+1/0)", "series": ["Capture at the levels of S_N–N_i in wurtzite AlN", "Capture at the (+1/0) level of S_N in wurtzite AlN, alone and with a neighbouring defect", "Capture at the (+1/0) level of N_i in wurtzite AlN, alone and with a neighbouring defect"], "method": "Every value is calculated by DFT, and not measured, in our plane-wave PAW DFT code. Each is under its method's name: the screened hybrid HSE06; DD-r²SCAN, which is r²SCAN with a share of 1/ε∞ = 0.236 of unscreened exact exchange; the middle-range hybrid HISS; or plain r²SCAN, whose gap is too narrow. The cell has 160 sites, on r²SCAN's lattice, with one mean-value k-point and smooth cutoffs centred on 480 eV (HSE06 and HISS) and 510 eV (DD-r²SCAN and r²SCAN). Each charge's start came from a search of many sites, shapes and spins in r²SCAN and HSE06, on an earlier build, or from further HSE06 relaxations that bettered it. HSE06 relaxed those starts. To find two states that a downhill path joins, one charge's structure is then given the other charge and relaxed. Each method relaxed both states at those spins, and followed each along the line through the minima, with closed shells kept unpolarised. Lower electronic states were searched for at both minima's structures, and not at the other points. The points take a looser SCF tolerance than the default, which moved a test's energy by under 0.2 meV. Where the carrier leaves its orbital on the defect, the difference of the two curves is extended as a straight line. Levels have Kumagai and Oba's correction (Phys. Rev. B 89, 195205), and count from that method's own band edges. The ions beyond the cell are added, as a second vibration that a point charge displaces, to the relaxation energies, Huang–Rhys factors, light, barriers and cross-sections. Cross-sections follow Alkauskas, Yan and Van de Walle (Phys. Rev. B 90, 075202), on each method's anharmonic curves. All take HSE06's electron–phonon coupling with the bands within 26 meV of the edge, uncorrected for the cell's charge, and a point charge's Sommerfeld factor at HSE06's harmonic mean mass. That analysis is by our own code. There is no spin–orbit coupling, dispersion term, vibrational entropy or narrowing of the gap by vibrations.", "lab_check": {"result": "This kind missed most of the marks that were set before it was compared with measurements. Only its levels passed. The figures are HSE06's, mostly for Si, Ge and GaN, and no gate oxide or silicon nitride was checked.", "levels": "Passed in HSE06 and DD-r²SCAN, and missed in the other two. 55 of 57 were found, and missed by 0.13 eV on average (10% of the gap), and by up to 0.67. DD-r²SCAN's missed by 0.13, HISS's by 0.18 and r²SCAN's by 0.28. Differences within a host missed by 0.14 eV, which is 90% of their mean size, though those over 0.2 eV had the right sign in 93% of pairs. The only three in oxides (Ga₂O₃ and ZnO) were all about 0.4 eV too shallow (34 to 71% of their depth). HSE06's gaps of GaN and AlN are 8% too narrow, and the other hybrids' 5 to 16% too wide. Oxides' gaps may be further off.", "relaxation_energies": "Missed. 20 were too large by 0.17 eV on average (53% of the measured mean), as an offset and not a factor, and the other hybrids' were larger still. In GaN about 0.07 eV of that comes from how the measured ones are defined. Changes within a host were good to 28%, and those over 0.1 eV had the right sign in 96% of pairs. Ten phonon energies were 37% too low, largely as they leave out the ions beyond the cell.", "light": "Missed. All 16 energies were too low, by 0.45 eV on average (17%; DD-r²SCAN's missed by 12% and HISS's by 11%) and by up to 1.3 in ZnO, though changes over 0.2 eV within a host all had the right sign. Ten widths in GaN were within 11% on average, but their order was unreliable.", "cross_sections": "Missed badly. 30 of 44 got a value. The 16 that release under three times their relaxation energy were off by a median factor of 10, and by up to 10⁵. The other 14 were off by a median factor of about 6,000, and by up to 10¹⁰ or more, nearly all too low, as were all 7 at attractive centres.", "barriers": "Missed. The cross-sections' own had a value for only 11, which missed by 0.02 eV on average, or as much as their size. Of the 16 classical barriers on the curves, 8 were under 0.1 eV, and the rest were 0.12 to 2.3 eV. So a high barrier or a small cross-section here doesn't show that the real capture is slow."}, "known_error": "A random sample, of 69 levels of 25 defects, was repeated in HSE06 in a cell about twice as large, at one k-point. In gaps over 2 eV the levels moved by 0.3% of the gap on average, the relaxation energies by 1.5% of their mean and the barriers by 5% of theirs. In narrower gaps those were 1.3%, 7% and 27%, the last mostly in a few cases. Cross-sections typically moved under twofold, but at worst by over 10⁵ (in Ge). By the later, fuller set of those repeats, about one in nine distances between the minima, and one in seven Huang–Rhys factors, moved by 10% or more. Searching 26 crossings in all coordinates changed their barriers by about 20% of their mean, and lowered 5 by over 0.1 eV. In a small cell, VASP's HSE06 repeated 172 sums of the two relaxation energies to 0.3% of their mean in the wider gaps, and to 0.5% in the narrower. In one more it ended in another electronic state, and was 55% higher. A barrier that rests on an extended curve is rough. Searching 61 defects again, with three times the random moves, found a lower state at 7 of their 183 stable charges (4%).", "definitions": "Q is the mass-weighted distance along the straight line from the higher charge's minimum (x = 0) to the lower's (x = 1). A charge's relaxation energy is its energy at the other's structure above its own minimum. Its phonon energy is from the cell's curvature along Q about that minimum, and its Huang–Rhys factor counts the phonons in its relaxation. A barrier on the curves is the least classical energy at which the two states meet, with the carrier at its band's edge. Tunnelling or a crossing off the line can make a real activation energy far lower, and a repulsive centre's field adds to it. Marcus's is (released − λ)²/4λ, for the mean relaxation energy λ, where the two are within twofold. A capture is inverted if it releases more than the final charge's relaxation energy. Light's energies are vertical ones, between the level and that band's edge. They're given where they lie in the gap and both charges keep the carrier on the defect, and don't show that it glows. A width is at half height, for a Gaussian. It takes one vibration along the line for all those in the cell, and so is narrower than they would give wherever soft and stiff ones both take part. A cross-section is for direct capture by many phonons alone, into one final structure, and is the coefficient over √(3kT/m), with the density-of-states mass. It leaves out capture through excited or hydrogen-like states, other vibrations, Auger capture and light, so a real one can be far larger. The carrier is taken to be in its band, though many oxides trap holes by themselves. A host's atom between the sites, with an empty site beside it, has sometimes just swung aside by about 1 Å, with its bonds whole. A small v is a vacancy.", "band_gap_eV": {"HSE06": 5.59, "DD-r²SCAN": 6.65, "HISS": 6.62, "r²SCAN": 4.91}, "level_above_valence_band_eV": {"HSE06": 2.31, "DD-r²SCAN": 2.85, "HISS": 2.8, "r²SCAN": 1.76}, "distance_between_the_minima_u½Å": {"HSE06": 3.23, "DD-r²SCAN": 3.24, "HISS": 3.15, "r²SCAN": 3.29}, "longest_move_of_an_atom_Å": {"HSE06": 0.5, "DD-r²SCAN": 0.5, "HISS": 0.49, "r²SCAN": 0.51}, "part_of_each_relaxation_energy_from_ions_beyond_the_cell_eV": 0.2, "states": [{"charge": 1, "net_spin_μB": 1, "structure_in_HSE06": "One S lies on a 4-fold site of N, with 4 Al at 2.20 to 2.34 Å. One N lies 0.71 Å from a 4-fold site of N, with 1 N at 1.35 Å and 3 Al at 1.86 to 1.95 Å. Those two atoms are 4.28 Å apart. Of the host's other atoms, these have drawn apart: Al–N from 1.89 to 2.57 Å and N–Al from 1.89 to 2.61 Å.", "relaxation_energy_eV": {"HSE06": 1.26, "DD-r²SCAN": 1.36, "HISS": 1.42, "r²SCAN": 1.16}, "phonon_energy_meV": {"HSE06": 38, "DD-r²SCAN": 40, "HISS": 40, "r²SCAN": 38}, "Huang_Rhys_factor": {"HSE06": 29.0, "DD-r²SCAN": 31.0, "HISS": 32.0, "r²SCAN": 27.0}}, {"charge": 0, "net_spin_μB": 0, "structure_in_HSE06": "One S lies on a 4-fold site of N, with 4 Al at 2.20 to 2.35 Å. One N lies 0.82 Å from a 4-fold site of N, with 1 N at 1.46 Å and 4 Al at 1.75 to 2.28 Å. Those two atoms are 4.19 Å apart. Of the host's other atoms, these have drawn apart: N–Al from 1.89 to 2.93 Å.", "relaxation_energy_eV": {"HSE06": 1.16, "DD-r²SCAN": 1.21, "HISS": 1.22, "r²SCAN": 1.13}, "phonon_energy_meV": {"HSE06": 57, "DD-r²SCAN": 58, "HISS": 58, "r²SCAN": 57}, "Huang_Rhys_factor": {"HSE06": 19.0, "DD-r²SCAN": 19.0, "HISS": 19.0, "r²SCAN": 18.0}}], "electron_capture": {"reaction": "S_N–N_i(+1) + e⁻ → S_N–N_i(0)", "centre": "attractive", "energy_released_eV": {"HSE06": 3.29, "DD-r²SCAN": 3.8, "HISS": 3.82, "r²SCAN": 3.15}, "barrier_on_the_curves_eV": {"HSE06": "not found, as the level stops moving", "DD-r²SCAN": "not found, as the level stops moving", "HISS": "not found, as the level stops moving", "r²SCAN": "not found, as the level stops moving"}, "Marcus's_barrier_eV": {"HSE06": 0.89, "DD-r²SCAN": 1.23, "HISS": 1.18, "r²SCAN": 0.87}, "emitted_light_eV": {"HSE06": 2.12, "DD-r²SCAN": 2.59, "HISS": 2.6, "r²SCAN": 2.01}, "its_width_at_0_K_eV": {"HISS": 0.38}, "absorbed_light_that_frees_the_carrier_eV": {"HSE06": 4.54, "DD-r²SCAN": 5.17, "HISS": 5.24, "r²SCAN": 4.31}, "no_cross_section": "The curves give none."}, "hole_capture": {"reaction": "S_N–N_i(0) + h⁺ → S_N–N_i(+1)", "centre": "neutral", "energy_released_eV": {"HSE06": 2.31, "DD-r²SCAN": 2.85, "HISS": 2.8, "r²SCAN": 1.76}, "Marcus's_barrier_eV": {"HSE06": 0.25, "DD-r²SCAN": 0.47, "HISS": 0.42, "r²SCAN": 0.08}, "emitted_light_eV": {"HSE06": 1.05, "DD-r²SCAN": 1.48, "HISS": 1.38, "r²SCAN": 0.59}, "its_width_at_0_K_eV": {"HSE06": 0.5, "DD-r²SCAN": 0.52, "HISS": 0.53, "r²SCAN": 0.47}, "absorbed_light_that_frees_the_carrier_eV": {"HSE06": 3.47, "DD-r²SCAN": 4.06, "HISS": 4.02, "r²SCAN": 2.89}, "doubts_on_the_cross_section": "With the coupling at S_N–N_i(0) instead, HSE06 gives 2.3e-20 cm².", "direct_multiphonon_cross_section_at_300_K_cm²": {"HSE06": 5.1e-18, "DD-r²SCAN": 1.8e-20, "HISS": 1.2e-19, "r²SCAN": 5.5e-16}, "its_range_among_the_hybrids_in_decades": 2.5, "in_HSE06": {"coupling_eV_per_u½Å": 0.02, "coupling_taken_at": "S_N–N_i(+1)", "Sommerfeld_factor_at_300_K": 1.0, "coefficient_at_300_K_cm³_per_s": 4.8e-11, "cross_section_cm²": {"150 K": 5.1e-18, "450 K": 7.5e-18}, "its_activation_energy_near_300_K_eV": 0.01}}, "agreement_between_methods": {"the_level_lies": {"in the gap's lower half": "HSE06, DD-r²SCAN, HISS and r²SCAN"}, "the_electron's_capture_is": {"inverted": "HSE06, DD-r²SCAN, HISS and r²SCAN"}, "the_hole's_capture_is": {"inverted": "HSE06, DD-r²SCAN, HISS and r²SCAN"}, "range_of_λ_among_the_hybrids_as_percent_of_its_mean": 9}, "atoms_in_HSE06": {"orbital_that_takes_the_carrier": "By Löwdin's projections at x = 0.4 and one k-point, which can make like atoms differ, it has 52% on N2 (mostly p) and 24% on N1 (mostly p), and 2% on the half of the atoms that is furthest from the defect.", "bonds_and_near_distances_that_change_most_Å_from_+1_to_0": ["Al2–N2 2.574 → 1.901", "Al7–N1 2.505 → 2.279", "Al1–N1 1.861 → 1.747", "N2–N1 1.354 → 1.459", "N1–Al3 1.953 → 1.851", "Al2–N1 1.867 → 1.961"], "columns": "atom | place at x = 0, in Å from the defect's middle | move to x = 1, in Å | moments at x = 0 and 1, in μB | Bader charges likewise", "nearest_atoms": ["N1 | -0.17 0.10 -2.13 | 0.19 0.19 0.10 | 0.20 0.00 | -1.50 -1.70", "S1 | 0.17 -0.10 2.13 | 0.00 0.01 0.01 | 0.00 0.00 | -1.70 -1.71", "N2 | 0.62 -0.38 -3.12 | -0.38 -0.32 0.05 | 0.53 0.00 | -1.11 -1.65", "Al1 | 0.09 1.95 -2.06 | 0.06 0.09 0.02 | 0.03 0.00 | 2.48 2.48", "Al2 | -1.63 -1.06 -2.06 | 0.23 0.01 -0.10 | 0.03 0.00 | 2.48 2.50", "Al3 | 0.14 -0.09 -0.21 | 0.01 0.06 0.00 | 0.01 0.00 | 2.49 2.49", "Al4 | 1.94 -1.14 2.94 | 0.00 -0.01 -0.01 | 0.00 0.00 | 2.46 2.46", "Al5 | -1.61 -1.14 2.93 | 0.00 -0.01 -0.01 | 0.00 0.00 | 2.46 2.46", "Al6 | 0.17 1.96 2.93 | 0.00 0.01 -0.01 | 0.00 0.00 | 2.46 2.46", "Al7 | 1.99 -1.17 -2.19 | -0.20 0.05 -0.01 | 0.02 0.00 | 2.48 2.50"]}, "curves_in_HSE06": {"columns": "x | Q in u½Å | the cell's energy in eV above its own minimum, of S_N–N_i(+1) | of S_N–N_i(0). Brackets mark a point that the curve leaves out, as one charge's electrons are changing their state there or before it, and a dash one that wasn't obtained.", "points": ["-0.97 | -3.12 | 2.580 | (3.523)", "-0.72 | -2.34 | 1.402 | 2.383", "-0.50 | -1.61 | 0.621 | 1.647", "-0.32 | -1.03 | 0.234 | 1.279", "0.00 | 0.00 | 0.000 | 0.962", "0.20 | 0.65 | 0.060 | 0.835", "0.40 | 1.29 | 0.201 | 0.651", "0.60 | 1.94 | 0.392 | 0.391", "0.80 | 2.58 | 0.655 | 0.127", "1.00 | 3.23 | 1.056 | 0.000", "1.22 | 3.95 | 1.855 | 0.254", "1.33 | 4.30 | 2.476 | 0.630", "1.47 | 4.75 | 3.565 | 1.443", "1.60 | 5.17 | (4.994) | 2.653"]}, "host_crystal": {"primitive_cell_Å": ["3.1071 0.0000 0.0000", "-1.5536 2.6908 0.0000", "0.0000 0.0000 4.9789"], "supercell_matrix": [[-4, 0, 0], [1, -2, 2], [2, 5, 0]], "nearest_image_Å": 12.4, "means_over_directions_in_r²SCAN": {"optical_permittivity": 4.24, "static_permittivity": 8.23, "mean_longitudinal_optical_phonon_meV": 113}, "masses_of_one_band_and_valley_in_HSE06": {"electron": {"density_of_states": 0.3, "harmonic_mean": 0.3}, "hole": {"density_of_states": 1.6, "harmonic_mean": 0.64}}}, "notes_on_the_results": {"notes_with_values_in_HSE06_unless_they_name_another_method": ["In HSE06, DD-r²SCAN, HISS and r²SCAN the level stops moving along the line before it reaches the conduction band. An excited state, which an extended curve may follow, or other motions could still take it there, so this doesn't show that electrons are captured slowly.", "At the charge +1 the two parts aren't bonded to each other, but lie on opposite sides of one Al.", "At the charge 0 the two parts aren't bonded to each other, but lie on opposite sides of one Al."]}, "run_times": ["HSE06 relaxation and search for lower electronic states in our DFT code, 3 runs (161 atoms): 16 to 23 s each on one H100.", "HSE06 in our DFT code: both charges' relaxations, the points of both curves, and the searches for lower electronic states (161 atoms): 137 s on one H100.", "HSE06 relaxation of the perfect supercell, and band edges in the primitive cell, in our DFT code (160 atoms): 16 s on one H200.", "HSE06 electron–phonon couplings with the band edges in our DFT code (161 atoms): 120 s on one H100.", "DD-r²SCAN in our DFT code: both charges' relaxations, the points of both curves, and the searches for lower electronic states (161 atoms): 150 s on one H100.", "DD-r²SCAN relaxation of the perfect supercell, and band edges in the primitive cell, in our DFT code (160 atoms): 17 s on one H200.", "HISS in our DFT code: both charges' relaxations, the points of both curves, and the searches for lower electronic states (161 atoms): 179 s on one H100.", "HISS relaxation of the perfect supercell, and band edges in the primitive cell, in our DFT code (160 atoms): 34 s on one H200.", "r²SCAN in our DFT code: both charges' relaxations, the points of both curves, and the searches for lower electronic states (161 atoms): 554 s on 32 vCPUs (AMD EPYC 9755).", "r²SCAN relaxation of the perfect supercell, and band edges in the primitive cell, in our DFT code (160 atoms): 12 s on one H200."]}